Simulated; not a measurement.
{"formula": "Ca2In9Ga", "space_group": "P4/mmm", "property": "surface energy and work function", "of": {"face": "(1 0 1)", "termination": "half a plane of InGa, with 2 In at 0.71 Å beneath it as cut"}, "method": {"name": "r²SCAN on a slab", "program": "dft"}, "notes": ["The cut leaves half of one plane on each side, and a face that ends in a whole plane can have very different values.", "The slab is bare and stoichiometric. A learned potential (PET-OMat) chose its cut and starting positions, from which r²SCAN relaxed it."], "caution": "Some of these results are doubtful; see the notes after them.", "values": {"surface_energy_J_per_m2": null, "work_function_eV": null}, "structure": {"cell": {"a": 4.655, "c": 14.036}, "sites": [["Ca", "2g", 0, 0, 0.3294], ["In", "1c", 0.5, 0.5, 0], ["In", "2e", 0, 0.5, 0.5], ["In", "2h", 0.5, 0.5, 0.3379], ["In", "4i", 0, 0.5, 0.1579], ["Ga", "1a", 0, 0, 0]], "relaxed_in": "r²SCAN", "starting_structure": "a calculated one from the Alexandria database", "slab": {"atoms": 72, "thickness_A": 13.3, "surface_cell": {"a": 9.31, "b": 14.79, "gamma": 90.0}}}, "ground_state": {"method": "r²SCAN", "program": "dft", "energy_above_hull_meV_per_atom": 68, "magnetic_order": "none"}, "notes_on_the_results": {"notes": ["More than 3.5 Å below the face, neighbouring atoms move 1.6 Å against each other as the slab relaxes, so it may no longer be a piece of this crystal. So its figures are unreliable, and none is given as a value.", "The cut breaks 20.3 In–In (3.21 to 3.43 Å), 11.6 Ca–In (3.29 to 3.35 Å) and 8.7 In–Ga (3.21 to 3.29 Å) bonds per nm², for the two new faces together."], "on_the_method": {"known_error": "None applies, since it gives no value."}}, "run_times": {"this_property": ["The learned potential PET-OMat, first guess at the structure, which DFT may not use (12 atoms): 9 s on 4 vCPUs (AMD EPYC).", "The learned potential PET-OMat, screening and relaxations of candidate slabs, 4 runs (at most 112 atoms): from 32 s (1 face) to 3.6 min (13 faces) on 16 vCPUs, summing to 6.0 min.", "r²SCAN relaxation in a fixed cell, 8 runs (cell with vacuum): from 14 s (12 atoms, 64 k-points, 3 steps) to 10 min (72 atoms, 12 k-points, 19 steps) on 16 vCPUs, summing to 18 min.", "r²SCAN single point, 2 runs (12 atoms, 144 k-points, cell with vacuum): 86 to 96 s each on 4 vCPUs (Intel Xeon).", "r²SCAN single point, 11 runs: from 13 s (12 atoms, 672 k-points) to 4.2 min (72 atoms, 24 k-points, cell with vacuum) on 16 vCPUs, summing to 16 min.", "Together these used 11 vCPU-hours.", "These runs were for 8 cuts of its faces together."]}}